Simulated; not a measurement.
{"material": "amorphous Cu₆₇Co₂₂P₁₁", "nominal_atomic_percent": {"Co": 22.0, "Cu": 67.0, "P": 11.0}, "how_its_cells_were_made": "The learned potential PET-OMat-S 1.0 cooled 6 melts of about 100 atoms (starting temperature 1600 to 1800 K) at 18 to 56 K/ps, with its pressure corrected to DFT's, to 45% of their starting temperature, and then to 300 K in a few ps. VASP, in r²SCAN at one k-point, with collinear spin from a ferromagnetic start, then relaxed each glass's atoms and volume at 0 K. So fast a quench leaves more disorder than a real glass has, and the composition may really crystallise or unmix.", "caution": "Some of these results are doubtful; see the notes after them.", "cell": "Number 5 of 6. One cell's values scatter about the glass's.", "atoms_in_the_cell": {"Co": 22, "Cu": 67, "P": 11}, "structure": {"method": "A learned potential's quench, relaxed in r²SCAN by VASP.", "cubic_cell_side_angstrom": 10.509, "positions_angstrom": {"Co": [[2.9, 0.3, 6.21], [3.1, 2.08, 0.47], [1.61, 8.4, 8.46], [8.03, 3.2, 5.18], [2.11, 0.69, 8.68], [1.56, 2.31, 5.21], [5.1, 0.34, 4.59], [1.76, 1.58, 2.51], [9.68, 4.73, 3.15], [0.67, 3.25, 7.62], [0.03, 5.94, 1.09], [7.48, 8.02, 9.89], [9.89, 1.94, 3.86], [7.81, 1.18, 6.88], [1.16, 0.0, 4.61], [10.03, 3.04, 1.58], [9.89, 1.28, 8.15], [2.79, 8.95, 10.48], [8.14, 4.49, 1.06], [6.29, 2.27, 3.38], [9.73, 0.02, 5.85], [4.08, 2.44, 5.64]], "Cu": [[9.79, 7.4, 9.1], [5.95, 8.76, 3.63], [5.57, 4.18, 4.75], [1.31, 5.86, 8.61], [9.8, 9.97, 3.26], [0.08, 4.28, 5.41], [0.1, 9.91, 9.6], [10.18, 0.61, 1.19], [7.85, 9.34, 2.08], [0.72, 8.06, 4.17], [7.52, 5.43, 3.87], [4.88, 7.93, 9.75], [10.43, 8.04, 6.65], [6.02, 3.4, 7.3], [4.72, 5.91, 6.07], [3.93, 2.97, 2.74], [3.39, 6.92, 7.8], [3.85, 0.01, 1.8], [5.27, 6.39, 3.67], [3.26, 9.23, 3.85], [2.11, 7.34, 2.01], [6.95, 7.1, 2.09], [1.83, 4.12, 1.29], [4.95, 5.22, 8.66], [5.55, 1.94, 0.87], [5.94, 9.62, 0.64], [8.21, 7.42, 7.19], [5.9, 5.98, 0.28], [9.43, 6.33, 5.16], [8.71, 9.58, 8.01], [3.12, 4.45, 7.14], [3.24, 6.22, 10.4], [7.98, 1.32, 1.76], [0.71, 2.24, 10.07], [5.93, 4.41, 2.21], [9.29, 7.21, 2.89], [9.76, 5.47, 7.43], [4.67, 8.49, 5.77], [8.25, 10.37, 10.26], [8.64, 8.59, 4.83], [1.5, 6.12, 6.15], [1.22, 5.75, 3.52], [3.61, 5.44, 2.31], [7.37, 5.22, 6.47], [5.92, 7.32, 7.7], [1.42, 9.58, 2.22], [7.7, 5.65, 8.94], [3.87, 9.31, 7.96], [2.28, 8.46, 6.08], [6.85, 9.51, 6.22], [2.37, 3.91, 9.43], [9.86, 8.54, 0.95], [10.08, 4.38, 9.73], [3.1, 6.94, 4.36], [8.44, 3.42, 7.95], [7.75, 0.37, 4.32], [6.7, 1.44, 9.08], [6.75, 7.2, 5.3], [4.42, 0.31, 9.74], [6.56, 3.69, 9.83], [4.48, 7.83, 1.73], [6.31, 9.64, 8.6], [5.16, 0.77, 7.21], [3.06, 4.48, 4.65], [4.38, 2.58, 8.88], [4.35, 4.1, 0.39], [8.71, 2.33, 10.13]], "P": [[2.62, 2.26, 7.27], [3.17, 1.15, 4.11], [8.14, 3.23, 2.98], [0.92, 10.12, 7.18], [6.24, 1.97, 5.53], [6.02, 0.29, 2.58], [1.24, 7.39, 10.39], [9.77, 2.24, 6.13], [1.02, 3.47, 3.35], [8.51, 6.53, 0.53], [1.86, 0.36, 0.4]]}}, "density": {"method": "The volume that VASP's r²SCAN gave after the learned potential's quench.", "known_error": "Against 31 measured amorphous metals it was 3% high on average, and its root-mean-square error in a change was 9%.", "g_per_cm3": 8.43}, "notes_on_the_results": {"caution": ["Some or all of this alloy's cells have partly unmixed, into domains about as wide as a cell. So the values can depend on the cell's size, and needn't be a uniform glass's."]}}